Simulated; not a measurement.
{"formula": "C26H32F2S2", "space_group": "P-1", "property": "orbital make-up of the electronic states", "method": {"name": "r²SCAN+rVV10, with Löwdin's projections of the states", "program": "our DFT code", "known_error": "In our tests on 61 crystals, our DFT code and VASP agreed within 0.05 eV on a centre and 1 point on a share nine times in ten, but another choice of orbitals often changes a share by 10 to 60% of itself, and typically moves a centre by 0.1 eV, or by 0.3 for an early metal's d and 0.7 for a metal's p."}, "notes": ["Our DFT code projects the states on free atoms' orbitals, made orthogonal by Löwdin's method, and our own script averages over energy, so counts and shares are approximate.", "A shell's centre is the mean energy of the middle 80% of its filled states, over all its element's atoms, and its marks are the means around their 10% and 90% points. Its count includes its share of the bonds, so a formally empty shell has one too.", "Energies are from the valence-band top, and states are counted down to −12 eV. A shell may have gaps between its marks, so its centre is a mean and needn't be a level. Weight in a distant band can pull a mark far out, and the centre too.", "The shares of the highest filled and the lowest empty state are means over any states that are degenerate with them. Those within 0.3 eV can differ, since a flatter band nearby can outweigh that state.", "The rest of the states lies in shells that aren't named, such as most elements' outer s, or in no orbital, as between the atoms.", "The remaining notes are on the crystal's structure and ground state.", "In a crystal of molecules, the gap in r²SCAN+rVV10 was typically 35 to 45% narrower than by G₀W₀ in our tests."], "caution": "Some of these results are doubtful; see the notes after them.", "structure": {"cell": {"a": 4.644, "b": 8.149, "c": 15.025, "alpha": 79.32, "beta": 83.35, "gamma": 77.2}, "sites": [["C", "2i", 0.002, 0.3398, 0.4824], ["C", "2i", 0.0196, 0.2963, 0.2089], ["C", "2i", 0.0576, 0.7609, 0.0387], ["C", "2i", 0.0365, 0.1974, 0.7952], ["C", "2i", 0.0834, 0.2532, 0.0453], ["C", "2i", 0.1357, 0.7139, 0.8732], ["C", "2i", 0.1709, 0.2073, 0.8818], ["C", "2i", 0.1875, 0.4385, 0.4325], ["C", "2i", 0.1953, 0.6024, 0.4467], ["C", "2i", 0.2635, 0.1881, 0.7159], ["C", "2i", 0.3855, 0.7083, 0.3925], ["C", "2i", 0.3663, 0.05, 0.6726], ["C", "2i", 0.4053, 0.3252, 0.6782], ["H", "2i", 0.0137, 0.2146, 0.4657], ["H", "2i", 0.072, 0.9117, 0.1942], ["H", "2i", 0.1377, 0.6887, 0.2204], ["H", "2i", 0.1367, 0.4021, 0.1946], ["H", "2i", 0.1345, 0.6855, 0.7314], ["H", "2i", 0.183, 0.8635, 0.0227], ["H", "2i", 0.1842, 0.1795, 0.2275], ["H", "2i", 0.2203, 0.6431, 0.0588], ["H", "2i", 0.21, 0.3553, 0.0283], ["H", "2i", 0.2468, 0.1354, 0.0647], ["H", "2i", 0.2634, 0.8152, 0.8563], ["H", "2i", 0.2977, 0.5952, 0.8915], ["H", "2i", 0.2967, 0.3096, 0.8673], ["H", "2i", 0.297, 0.9293, 0.6854], ["H", "2i", 0.3331, 0.0891, 0.9011], ["H", "2i", 0.3524, 0.4455, 0.7026], ["S", "2i", 0.3662, 0.9133, 0.4126], ["F", "2i", 0.3719, 0.3697, 0.3662]], "relaxed_in": "r²SCAN+rVV10", "starting_structure": "a measured one from the Crystallography Open Database"}, "values": {"filled_shells": {"C 2p": {"electrons_per_atom": 2.9, "centre_eV": -5.26, "lower_mark_eV": -9.4, "upper_mark_eV": -2.0}, "H 1s": {"electrons_per_atom": 0.7, "centre_eV": -5.65, "lower_mark_eV": -10.4, "upper_mark_eV": -3.1}, "S 3p": {"electrons_per_atom": 3.8, "centre_eV": -3.77, "lower_mark_eV": -7.5, "upper_mark_eV": -1.1}, "F 2p": {"electrons_per_atom": 5.2, "centre_eV": -6.71, "lower_mark_eV": -9.9, "upper_mark_eV": -3.9}}, "shares_within_0.3_eV_of_the_valence_band_top_percent": {"C 2p": 92, "S 3p": 5, "F 2p": 2, "H 1s": 1, "the rest": 1}, "shares_within_0.3_eV_of_the_conduction_band_bottom_percent": {"C 2p": 84, "S 3p": 11, "the rest": 4}, "shares_of_the_highest_filled_state_percent": {"C 2p": 91, "S 3p": 5, "F 2p": 2, "the rest": 1}, "shares_of_the_lowest_empty_state_percent": {"C 2p": 88, "S 3p": 7, "F 2p": 1, "the rest": 4}}, "ground_state": {"method": "r²SCAN+rVV10", "program": "our DFT code", "energy_above_hull_meV_per_atom": 114, "magnetic_order": "none"}, "notes_on_the_results": {"notes": ["What a shell has below the lowest energy that is counted, as in the 2s bands of N, O and F, is left out, so its count can be short. That limit may run through a band here, so the marks and centres of H 1s may depend on it.", "The remaining notes are on the crystal's structure and ground state.", "Its volume ends 5% smaller than in the measured structure from which it began. The calculation leaves out thermal and zero-point expansion."]}, "run_times": {"this_property": ["Our DFT code, r²SCAN+rVV10 single point with density of states (62 atoms, 72 k-points, 336-point k-mesh for the density of states): 1.9 min on 16 vCPUs (AMD EPYC)."]}}